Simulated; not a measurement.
{"formula": "TaCuSi", "space_group": "Imma", "property": "plasma frequency and Fermi velocity", "method": {"name": "r²SCAN", "program": "The DFT code and BoltzTraP2 26.3.1", "known_error": "In our tests on 28 metals, its plasma frequencies missed the measured ones by 13% in the median and were mostly too high, most of all in the magnets Fe and FeSn, at 1.7 and 2.6 times the measured."}, "notes": ["BoltzTraP2 interpolated the bands from 16601 irreducible k-points. The sums over the Fermi surface are at 300 K, without spin–orbit coupling. The plasma frequency is Drude's, unscreened. All electrons are taken to have one mean free path λ, which isn't calculated. Correlations that make electrons heavier are left out."], "values": {"plasma_frequency_eV": 2.55, "rms_fermi_velocity_1e5_m_per_s": 5.34, "resistivity_times_mean_free_path_1e-16_ohm_m2": 42.6, "lowest_plasma_frequency_eV": 2.31, "highest_plasma_frequency_eV": 2.78, "resistivity_times_mean_free_path_along_best_axis_1e-16_ohm_m2": 37.1, "resistivity_times_mean_free_path_along_worst_axis_1e-16_ohm_m2": 49.2}, "structure": {"cell": {"a": 4.787, "b": 4.947, "c": 6.764}, "sites": [["Ta", "4e", 0, 0.25, 0.6292], ["Cu", "4c", 0.25, 0.25, 0.25], ["Si", "4a", 0, 0, 0]], "relaxed_in": "r²SCAN", "starting_structure": "a calculated one from the Alexandria database"}, "ground_state": {"method": "r²SCAN", "program": "dft", "energy_above_hull_meV_per_atom": 33, "magnetic_order": "none"}, "notes_on_the_results": {"notes": ["The plasma frequency is 2.78 eV along b, 2.54 along a and 2.31 along c, with a root mean square of 2.55. On their own k-mesh, these sums have 0.12 states per eV and atom at the Fermi level.", "The resistivity times λ is 37.1 × 10⁻¹⁶ Ω m² along b, 43.2 along a and 49.2 along c, with a harmonic mean of 42.6.", "The remaining notes are on the crystal's structure and ground state.", "Another structure of this formula, one from OQMD in space group Pnma, lies 18 meV per atom below the crystal."]}, "run_times": {"this_property": ["r²SCAN single point with band energies, 6 runs (6 atoms, 8×8×8 k-mesh): from 9 s to 50 s (both of those: bands at 320 k-points) on 4 vCPUs, summing to 2.5 min.", "r²SCAN single point with band energies, 17 runs (6 atoms, 8×8×8 k-mesh): from 4 s (bands at 428 k-points) to 22 s (bands at 2,000 k-points) on 16 vCPUs, summing to 3.5 min.", "BoltzTraP2, band interpolation and Boltzmann transport, 4 runs (6 atoms, 4 bands): from 5 s (171 irreducible k-points) to 43 s (2,744 irreducible k-points) on 4 vCPUs (Intel Xeon), summing to 65 s.", "BoltzTraP2, band interpolation and Boltzmann transport, 2 runs (6 atoms, 4 bands): 3.8 min (8,000 irreducible k-points) and 18 min (16,601 irreducible k-points) on 32 vCPUs.", "Together these used 13 vCPU-hours."]}}